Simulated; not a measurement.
{"material": "amorphous Si₇₁La₂₀B₉ oxynitride with 11% N", "family": "silicate glasses and oxynitrides", "design": {"base": "Si", "second": "La", "second_percent": 20, "third": "B", "third_percent": 9, "fourth": null, "fourth_percent": 0, "nitrogen": 11}, "nominal_atomic_percent": {"B": 3.26, "La": 7.25, "N": 7.01, "O": 56.73, "Si": 25.74}, "method": "One cell of this glass, which learned potentials quenched from the melt and DFT then relaxed. One cell's values scatter about the glass's. Springs kept the hot anions from pairing. So fast a quench leaves more disorder than a real glass has, and the composition may really crystallise or unmix. VASP then calculated the cells in r²SCAN+rVV10 at one k-point, without spin. A cell counts as relaxed if no force is over 0.15 eV/Å. A learned potential proposes how the ions follow a strain or a field, and directions in which it slides are pinned. That can leave one cell's modulus a fifth too high. The moduli are Voigt's averages, an upper bound. Neighbours are counted within 1.32 times the cation's usual distance to its three nearest anions, and their means are over the cations. The mean bond length averages each kind of bond's median. The formation energy is from the elements' crystals and molecules, whose runs had their own cutoff and k-meshes, with no correction. The electrons' responses are plain r²SCAN's. The spectrum is of independent electrons on a finer mesh, with the empty bands raised by HSE06's shift. Tauc's line is fitted where α is 30,000 to 200,000 per cm, and no gap is given where it ends well below the cells' lowest transitions. The index is at 633 nm, from ε∞ in a finite field, with that spectrum's dispersion.", "check_against_measurements": {"summary": "Against measurements on dense films and bulk glasses of oxides and oxynitrides, this method's mean error, and its root-mean-square error in a change, were: density 1% low and 5% (45 cases); Young's modulus 18% low and 21% (29 cases); index 1% high and 3% (34 cases); dielectric constant κ 3% low and 37% (76 cases); Tauc gap 13% low and 23% (31 cases, and 1 with no value). Over amorphous materials of all sorts, they were 1% high and 2% for 50 bond lengths, and 1% high and 13% for 53 coordination numbers. No formation energy or thermal conductivity was compared.", "properties": {"density": {"bar": "met", "least_change_taken_as_resolved": "12%"}, "Young's modulus": {"bar": "missed, with an error in a change of 21% (23% among films), against a bar of 11% and 64% for predicting no change", "least_change_taken_as_resolved": "26%"}, "refractive index": {"bar": "missed, with an error in a change of 4.1% among films, against a bar of 3.5% and 19% for predicting no change", "least_change_taken_as_resolved": "7%"}, "dielectric constant κ": {"bar": "missed, with an error in a change of 37% (45% among films), against a bar of 15% and 90% for predicting no change", "least_change_taken_as_resolved": "57%"}, "Tauc gap": {"bar": "missed, with an error in a change of 23%, against a bar of 9% and 39% for predicting no change", "least_change_taken_as_resolved": "26%"}, "mean bond length": {"bar": "missed, with an error in a change of 2.7% among films, against a bar of 2% and 22% for predicting no change", "least_change_taken_as_resolved": "4%"}, "mean coordination number": {"bar": "missed, with an error in a change of 13% (15% among films), against a bar of 10% and 69% for predicting no change", "least_change_taken_as_resolved": "17%"}}}, "caution": "Some of these results are doubtful; see the notes after them.", "atoms_in_the_cell": {"B": 3, "La": 7, "N": 8, "O": 57, "Si": 27}, "density_g_per_cm3": 3.104, "youngs_modulus_gpa": 66.515, "mean_coordination": 4.405, "mean_bond_length_angstrom": 1.881, "formation_energy_ev_per_atom": -2.84, "static_dielectric_constant": 7.297, "refractive_index": 1.631, "tauc_gap_ev": 6.205, "bulk_modulus_gpa": 43.84, "shear_modulus_gpa": 26.667, "electronic_dielectric_constant": 2.62, "hse06_gap_between_levels_at_gamma_ev": 5.393, "failures": [], "structure_from_the_learned_potential": {"cubic_cell_side_angstrom": 11.484, "positions_angstrom": {"B": [[10.221, 4.035, 3.331], [11.303, 3.04, 10.502], [1.911, 0.634, 0.395]], "La": [[5.517, 9.117, 2.823], [9.859, 8.151, 8.167], [2.331, 5.683, 9.391], [7.194, 4.628, 9.377], [10.429, 3.052, 5.882], [2.189, 6.793, 3.096], [11.307, 0.899, 2.856]], "N": [[9.936, 4.896, 4.438], [9.046, 7.558, 0.604], [9.178, 0.614, 1.325], [3.21, 2.996, 5.199], [10.233, 2.699, 11.258], [5.368, 7.46, 5.957], [0.284, 7.122, 4.868], [0.818, 3.374, 9.703]], "O": [[8.862, 4.413, 7.09], [8.05, 1.314, 10.415], [4.991, 5.873, 9.795], [0.519, 0.84, 8.523], [10.483, 5.27, 0.192], [6.762, 1.519, 4.055], [11.244, 7.525, 10.517], [6.215, 7.148, 3.395], [7.176, 11.409, 8.338], [7.098, 5.409, 5.23], [1.519, 0.907, 4.4], [7.84, 11.292, 5.804], [3.152, 0.457, 6.406], [9.129, 6.258, 9.593], [7.061, 2.62, 8.396], [2.701, 6.89, 5.888], [2.991, 0.917, 1.258], [1.857, 6.394, 0.17], [2.663, 4.647, 2.998], [4.62, 5.28, 4.473], [1.277, 2.693, 7.064], [7.357, 6.494, 7.536], [2.964, 1.912, 8.946], [0.684, 0.871, 0.763], [3.324, 9.253, 6.791], [9.421, 1.26, 4.444], [3.814, 7.938, 1.644], [11.182, 3.091, 3.547], [6.432, 7.787, 11.113], [3.096, 4.496, 7.666], [9.441, 3.971, 2.186], [1.787, 9.018, 0.246], [8.483, 8.996, 9.867], [4.857, 3.048, 3.037], [10.292, 0.075, 10.309], [7.444, 9.043, 7.045], [2.28, 0.091, 10.643], [1.202, 4.829, 5.847], [3.955, 10.947, 8.679], [4.207, 0.719, 4.069], [0.771, 6.708, 7.735], [9.269, 6.894, 5.951], [5.598, 8.152, 8.605], [3.668, 8.577, 4.204], [9.43, 1.279, 8.139], [5.543, 0.696, 1.861], [4.745, 0.91, 10.744], [4.298, 10.187, 0.699], [3.864, 8.163, 10.446], [7.81, 10.771, 3.273], [10.487, 10.255, 7.954], [8.004, 4.271, 11.434], [9.531, 7.364, 3.341], [0.075, 7.665, 1.677], [7.535, 9.731, 0.932], [5.443, 10.633, 6.495], [9.894, 9.667, 2.13]], "Si": [[2.343, 3.807, 6.44], [1.123, 6.471, 6.167], [5.856, 6.298, 4.699], [3.808, 3.979, 3.884], [3.51, 0.604, 9.713], [1.391, 2.182, 8.617], [10.545, 0.16, 8.71], [6.99, 10.624, 6.962], [9.438, 4.052, 0.592], [9.962, 8.048, 1.97], [7.886, 8.562, 11.262], [8.602, 10.654, 1.818], [2.941, 1.263, 4.993], [3.936, 10.723, 7.084], [6.391, 7.793, 7.264], [5.36, 1.54, 3.271], [10.215, 6.544, 4.585], [0.884, 7.646, 0.23], [8.011, 0.527, 4.375], [3.406, 8.82, 0.371], [7.878, 1.328, 8.798], [9.436, 1.092, 11.256], [9.891, 6.59, 10.947], [8.24, 5.661, 6.338], [5.266, 7.434, 10.026], [4.42, 0.353, 0.75], [3.764, 8.101, 5.739]]}}, "structure_relaxed_by_dft": {"cubic_cell_side_angstrom": 11.424, "positions_angstrom": {"B": [[9.868, 4.109, 3.436], [11.224, 3.046, 10.564], [1.975, 0.637, 0.394]], "La": [[5.499, 9.092, 2.843], [9.767, 8.066, 8.081], [2.372, 5.692, 9.361], [7.2, 4.61, 9.175], [10.392, 2.978, 5.98], [2.252, 6.663, 3.015], [11.248, 1.141, 2.77]], "N": [[9.556, 4.943, 4.609], [9.016, 7.552, 0.574], [9.087, 0.655, 1.38], [3.228, 2.976, 5.178], [10.157, 2.712, 11.347], [5.329, 7.373, 5.891], [0.308, 7.007, 4.77], [0.775, 3.333, 9.716]], "O": [[8.84, 4.34, 7.048], [7.985, 1.344, 10.374], [4.954, 5.836, 9.716], [0.526, 0.812, 8.52], [10.407, 5.254, 0.282], [6.768, 1.542, 4.074], [11.237, 7.464, 10.464], [6.245, 7.129, 3.357], [7.125, 11.279, 8.355], [6.95, 5.258, 5.164], [1.508, 0.971, 4.306], [7.83, 11.28, 5.85], [3.096, 0.415, 6.34], [9.142, 6.201, 9.527], [6.983, 2.55, 8.276], [2.688, 6.8, 5.852], [3.056, 0.919, 1.256], [1.891, 6.374, 0.235], [2.557, 4.471, 2.907], [4.478, 5.343, 4.272], [1.289, 2.652, 7.071], [7.376, 6.382, 7.381], [2.968, 1.92, 8.936], [0.744, 0.911, 0.734], [3.301, 9.164, 6.762], [9.42, 1.252, 4.461], [3.849, 7.888, 1.612], [10.942, 3.291, 3.616], [6.394, 7.754, 11.05], [3.088, 4.483, 7.634], [9.152, 4.08, 2.259], [1.82, 9.001, 0.247], [8.42, 8.967, 9.788], [4.861, 3.035, 2.999], [10.218, 0.094, 10.308], [7.421, 8.963, 6.944], [2.341, 0.059, 10.595], [1.166, 4.745, 5.822], [3.971, 10.888, 8.609], [4.219, 0.703, 4.037], [0.735, 6.656, 7.667], [9.197, 6.947, 5.892], [5.624, 8.077, 8.51], [3.627, 8.518, 4.164], [9.377, 1.261, 8.117], [5.603, 0.689, 1.858], [4.8, 0.911, 10.668], [4.354, 10.132, 0.68], [3.854, 8.135, 10.343], [7.773, 10.702, 3.32], [10.43, 10.182, 7.934], [7.919, 4.293, 11.312], [9.47, 7.298, 3.276], [0.095, 7.662, 1.675], [7.489, 9.702, 0.941], [5.421, 10.565, 6.421], [9.846, 9.64, 2.139]], "Si": [[2.344, 3.763, 6.42], [1.113, 6.394, 6.111], [5.799, 6.243, 4.617], [3.757, 3.929, 3.81], [3.55, 0.597, 9.653], [1.382, 2.162, 8.638], [10.488, 0.134, 8.707], [6.954, 10.535, 6.947], [9.29, 4.081, 0.645], [9.922, 8.03, 1.936], [7.839, 8.541, 11.192], [8.545, 10.612, 1.848], [2.937, 1.251, 4.942], [3.914, 10.639, 7.019], [6.411, 7.666, 7.166], [5.381, 1.537, 3.259], [10.144, 6.577, 4.565], [0.914, 7.635, 0.243], [7.998, 0.528, 4.406], [3.44, 8.783, 0.35], [7.806, 1.288, 8.756], [9.35, 1.116, 11.243], [9.866, 6.553, 10.894], [8.334, 5.479, 6.007], [5.262, 7.397, 9.935], [4.486, 0.353, 0.736], [3.739, 8.021, 5.696]]}}, "notes_on_the_results": {"known_limit": "Over the 6 cells of amorphous Si₇₁La₂₀B₉ oxynitride with 11% N, 2 of the 20 B atoms have only two neighbours. The learned potential's fast quench often leaves such atoms, so boron's coordination here, and the properties that depend on it, needn't be a real glass's."}, "run_times": ["melt and quench on the learned potential PET-MAD-S 1.6 (with VASP's single points, to correct its pressure), 6 runs (102 atoms): 6,669 to 8,449 s each on 4 vCPUs (AMD EPYC).", "r²SCAN+rVV10 relaxation in VASP, 6 runs (102 atoms): 477 to 2,293 s each on 16 vCPUs (AMD EPYC).", "r²SCAN response to a field in VASP, 4 runs (102 atoms): 1,145 to 2,694 s each on 16 vCPUs (AMD EPYC, Intel Xeon).", "r²SCAN+rVV10 force constants in VASP, 4 runs (102 atoms): 893 to 1,158 s each on 16 vCPUs (AMD EPYC).", "r²SCAN+rVV10 elastic constants in VASP, 6 runs (102 atoms): 1,142 to 1,384 s each on 16 vCPUs (AMD EPYC).", "HSE06 levels in VASP, 4 runs (102 atoms): 236 to 278 s each on 16 vCPUs (AMD EPYC).", "r²SCAN optical spectrum in VASP, 4 runs (102 atoms): 598 to 1,344 s each on 16 vCPUs (AMD EPYC, Intel Xeon).", "r²SCAN response to a field in VASP (again, by damped steps, as the Born charges had missed their sum rule) (102 atoms): 2,436 s on 16 vCPUs (AMD EPYC)."]}